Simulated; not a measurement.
{"formula": "Hf2Co2Ir2InGa", "space_group": "P-4m2", "property": "magnetic ground state among collinear orders", "method": {"name": "r²SCAN", "program": "dft", "known_error": "On metals of V to Ni other than oxides and halides in our tests, it told rightly whether a magnet has a net moment or is an antiferromagnet in 82 of 96, made strong magnets' net moments 14% too large on average, and gave moments to 13 of 22 that have no magnetic order. Its competing phases and elements may have used any of our builds. Put on one zero, their energies agreed within 0.13 meV per atom in nine of ten, but about one magnetic run in fifty ended in another state."}, "notes": ["The moments are spins alone, and a site's is that within a sphere whose radius is about 0.4 of its atom's shortest bond.", "The values with spin–orbit coupling rest on a further run, with no atom moved and the spins started along c. All the others leave it out.", "Plain r²SCAN's moments in the antiferromagnetic metals that we tested were about right where the measured ones are large, but 1 to 2 μB too high where those are about 2 μB or less. Plain r²SCAN also gives moments, small or large, to many metals that have no magnetic order."], "caution": "Some of these results are doubtful; see the notes after them.", "values": {"magnetic_order": "antiferromagnetic", "kind_of_order_is_decided_in_this_method": true, "net_moment_μB_per_formula_unit": 0.0, "site_moments_μB": {"Co": [1.52, -1.52], "Ir": [0.1, -0.1]}, "with_spin_orbit": {"sizes_of_spin_moments_μB": {"Co": 1.52}}, "without_it_on_the_same_k_points": {"sizes_of_spin_moments_μB": {"Co": 1.52}}, "list_of_orders": [{"order": "spins opposed in half of the Co–Co pairs at 4.37 Å, half at 4.53 Å and none at 6.31 Å", "energy_meV_per_magnetic_atom": -38}, {"order": "the ground state's order (spins opposed in all of the Co–Co pairs at 4.37 Å, all at 4.53 Å and none at 6.31 Å)", "energy_meV_per_magnetic_atom": -38}, {"order": "parallel spins", "energy_meV_per_magnetic_atom": 0}, {"order": "spins opposed in half of the Co–Co pairs at 4.37 Å, half at 4.53 Å and all at 6.31 Å", "energy_meV_per_magnetic_atom": 34}]}, "structure": {"cell": {"a": 4.441, "c": 6.313}, "sites": [["Hf", "1a", 0, 0, 0], ["Hf", "1c", 0.5, 0.5, 0.5], ["Co", "2g", 0, 0.5, 0.259], ["Ir", "2g", 0, 0.5, 0.7406], ["In", "1b", 0.5, 0.5, 0], ["Ga", "1d", 0, 0, 0.5]], "relaxed_in": "r²SCAN", "starting_structure": "a calculated one from the Open Quantum Materials Database"}, "ground_state": {"method": "r²SCAN", "program": "dft", "energy_above_hull_meV_per_atom": 0}, "notes_on_the_results": {"notes": ["By their coarse meshes of k-points, the list's energies can be several meV off.", "Spins are opposed in all of the Co–Co pairs at 4.37 Å and in none at 4.44 Å. The spins form alternating (001) layers, 3.0 to 3.3 Å apart.", "This is the lowest state found from nine collinear starts. The list's distances and energies, per Co, are from rougher runs with fewer k-points, on the structure relaxed from parallel spins. With the full k-points, and relaxed only where that promised a gain, this state lies 44 meV per Co below parallel spins. Relaxing this order promised next to no gain, so its structure is the one to which the parallel start relaxed. The order that is lowest in the list has no final run to set against this one, so the pattern of the opposed spins is in doubt. The list leaves out further states, from +39 up."]}}